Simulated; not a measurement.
{"formula": "Mo4Fe2N", "space_group": "Fd-3m", "property": "magnetic ground state among collinear orders", "method": {"name": "r²SCAN", "program": "dft", "known_error": "On metals of V to Ni other than oxides and halides in our tests, it told rightly whether a magnet has a net moment or is an antiferromagnet in 82 of 96, made strong magnets' net moments 14% too large on average, and gave moments to 13 of 22 that have no magnetic order. Its competing phases and elements may have used any of our builds. Put on one zero, their energies agreed within 0.13 meV per atom in nine of ten, but about one magnetic run in fifty ended in another state."}, "notes": ["The moments are spins alone, and a site's is that within a sphere whose radius is about 0.4 of its atom's shortest bond.", "A label such as Mo1 counts that element's sites, in the structure's order.", "Moments that are too large can reverse the polarisation's sign, as they do in iron.", "In our tests r²SCAN made most magnetic metals' net moments too large, a few by over half. A weak moment can be several times too large, and even a large one may not be real.", "r²SCAN puts the magnetic metals Cr, Fe and Co too low in energy beside many of their compounds, so this crystal's energy above the hull may be too high."], "caution": "Some of these results are doubtful; see the notes after them.", "structure": {"origin_choice": 2, "cell": {"a": 11.298}, "sites": [["Mo", "16c", 0, 0, 0], ["Mo", "48f", 0.4334, 0.125, 0.125], ["Fe", "32e", 0.2088, 0.2088, 0.2088], ["N", "16d", 0.5, 0.5, 0.5]], "relaxed_in": "r²SCAN", "starting_structure": "a calculated one from the Materials Project"}, "values": {"magnetic_order": "ferromagnetic", "kind_of_order_is_decided_in_this_method": true, "net_moment_μB_per_formula_unit": 4.26, "magnetisation_T": 0.55, "site_moments_μB": {"Mo1": -0.38, "Fe": 2.42}, "spin_polarisation_at_fermi_level_percent": -36, "list_of_orders": [{"order": "parallel spins", "energy_meV_per_magnetic_atom": 0}, {"order": "spins opposed in none of the Fe–Fe pairs at 2.68 Å and 1/4 at 4.10 Å", "energy_meV_per_magnetic_atom": 39}, {"order": "spins opposed in none of the Fe–Fe pairs at 2.68 Å and half at 4.10 Å", "energy_meV_per_magnetic_atom": 60}, {"order": "spins opposed in none of the Fe–Fe pairs at 2.68 Å and all at 4.10 Å", "energy_meV_per_magnetic_atom": 75}]}, "ground_state": {"method": "r²SCAN", "program": "dft", "energy_above_hull_meV_per_atom": 81}, "notes_on_the_results": {"notes": ["By their coarse meshes of k-points, the list's energies can be several meV off.", "The polarisation is averaged over about 0.1 eV, and is negative since it favours the minority spin.", "The opposed moments on Mo are too small to count in the order's name, and over 0.5 μB they would make it ferrimagnetic.", "This is the lowest state found from 13 collinear starts. The list's distances and energies, per Fe, are from rougher runs with fewer k-points, on the structure relaxed from parallel spins. With the two compared states relaxed and with the full k-points, the best other state lies 36 meV per Fe higher. The list leaves out further states, from +112 up."]}}